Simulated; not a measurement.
{"step": "PH2* → PH* + H*", "face": "Ru(0001)", "about": "Part of a network of reactions for the thermal atomic layer deposition of Ru on itself. The slab was cut from the crystal at rev-vdW-DF2's lattice (a = 2.711, c = 4.276 Å), and is 6.4 Å thick, with its lowest 50% of atoms held. In rev-vdW-DF2's tests of this slab with Cl, CO and an adatom, a finer k-mesh than the energies' moved an energy of adsorption by up to 0.01 eV (0.5%), a wider cell (where the site was the same) by 0.01 eV (0.6%), and more held layers by 0.07 eV (3.3%), where the percentages are of those energies' mean size.", "method": "Plane-wave PAW DFT in our DFT code. rev-vdW-DF2 made the structures and vibrations, from starts that learned potentials proposed, and r²SCAN+rVV10, optB88-vdW and RPBE are single points on those structures. optB88-vdW is close kin to rev-vdW-DF2, so their agreement shows little, and RPBE has no dispersion, so it binds large fragments too weakly. A star marks what is adsorbed. Each fragment is alone in its cell on a clean face, where a film that grows is crowded and rough. Energies are electronic, with no zero-point energy unless they say so. The slab is Ru64, with its lowest 32 atoms held, in a cell of 1.02 nm² by 22.5 Å, with a dipole correction. Its k-mesh is 2×2 shifted for structures and 3×3 shifted for energies, which are extrapolated from a Gaussian smearing of 0.2 eV. Each energy had a search for lower electronic states. rev-vdW-DF2's also tested for a magnet, and the other methods have spin only where it found one. Wavenumbers are with the slab held still, so by the reduced mass the stretch of a bond to one of its atoms is too low, by up to about half where that atom is much the lighter. Reactants and products are each at their lowest found, and apart, from runs that aren't among those timed here. Atoms count as bonded within 1.22 times the sum of their covalent radii plus 0.1 Å, and hollows of different stacking aren't told apart.", "search": "The learned potential PET-MAD began 18 scans and 40 guesses with the bonds half made, and refined the lowest, which it also tried at 24 other places. Another learned potential climbed from 32 copies of the lowest tops. DFT tried 1 of the lowest paths, and a lower one may exist. Moves between sites and conformers are taken to be faster than the step. One calculator jumped between all these structures, which is the likely cause of any warning on its trajectory's energy.", "known_errors": ["Against 15 barriers of small molecules on Ru, Rh, Ir and NiAl, derived from measurements (three are those of functionals that match molecular beams, one of them RPBE), the mean absolute error was 0.41 eV (46% of the mean size) in rev-vdW-DF2, 0.50 (55%) in r²SCAN+rVV10, 0.35 (39%) in optB88-vdW and 0.16 (18%) in RPBE. On average rev-vdW-DF2 put the 7 from the gas 0.56 eV (77%) too low, the 5 splittings on the surface 0.29 eV (31%) too low and the 3 recombinations 0.28 eV (22%) too high. In rev-vdW-DF2, 29 differences between them of over 0.2 eV (0.87 on average) were 58% off, and 86% had the right sign. So rev-vdW-DF2 missed our pass mark (0.2 eV and 25%, with differences under 50% off and 85% right in sign). RPBE met it. Trends between faces are barely tested. No measured case had a halogen, a precursor or a large ligand, or was on Mo or a silicide.", "A random 162 steps were searched again on PET-MAD alone, about three times as hard and from another seed. In rev-vdW-DF2 its top was over 0.1 eV lower (about 14% of a typical barrier) in 24, and that much higher in 11. Only 10 of the lower ones were converged saddles that lead to the products, and those were at most 0.5 eV lower.", "As a test of the program alone, VASP made r²SCAN+rVV10 single points on the same structures for 1099 steps of smaller fragments without spin. Its barriers differed from our DFT code's by a mean 0.004 eV (0.6% of their mean size), and by at most 0.03."], "outcome": "The top is a saddle that was converged on DFT's forces, with a negative curvature along its mode. DFT relaxations from its two sides gave the structures before and after it. Those could stop at 0.05 eV/Å, so either may be a shelf and no true minimum. The saddle's mode hardly changes the reacting P–H distance, so it's mainly another motion, such as a turn, a slide or an approach to the slab.", "top_above_the_reactants_eV": {"rev-vdW-DF2": 0.23, "r²SCAN+rVV10": 0.23, "optB88-vdW": 0.15, "RPBE": 0.15, "range": "0.08 eV, 42% of their mean size (0.08 eV without RPBE)"}, "reaction_energy_eV": {"rev-vdW-DF2": -0.68, "r²SCAN+rVV10": -0.76, "optB88-vdW": -0.69, "RPBE": -0.66, "range": "0.10 eV, 14% of their mean size (0.08 eV without RPBE)", "signs": "agree"}, "rates": {"about": "By transition-state theory, at kT/h over the highest in free energy of the top and the two sides, with no tunnelling, diffusion or count of equivalent paths. Where two fragments meet, a constant is per site, and is to be multiplied by both coverages. The adsorbate's atoms vibrate harmonically on a rigid slab, with imaginary modes and those under 50 cm⁻¹ raised to that, which understates the entropy of what is loosely bound.", "°C": [200, 300, 400], "forward": {"rev-vdW-DF2_zero_point_change_to_the_top_eV": 0.09, "rev-vdW-DF2_prefactor_over_the_top_at_300_°C_per_s": "3.6e+12", "log10_rate_constant_per_s": {"rev-vdW-DF2": [9.2, 9.8, 10.2], "r²SCAN+rVV10": [9.2, 9.8, 10.2], "optB88-vdW": [10.1, 10.5, 10.8], "RPBE": [10.0, 10.5, 10.8], "range": [0.9, 0.7, 0.6], "range_without_RPBE": [0.9, 0.7, 0.6]}}, "backward": {"rev-vdW-DF2_zero_point_change_to_the_top_eV": 0.04, "rev-vdW-DF2_prefactor_over_the_top_at_300_°C_per_s": "7.9e+12", "log10_rate_constant_per_s": {"rev-vdW-DF2": [2.8, 4.6, 5.9], "r²SCAN+rVV10": [2.0, 3.9, 5.2], "optB88-vdW": [3.6, 5.2, 6.4], "RPBE": [3.8, 5.4, 6.5], "range": [1.8, 1.5, 1.3], "range_without_RPBE": [1.6, 1.3, 1.2]}}}, "in_rev-vdW-DF2": {"apart": {"PH2*": "P to 3 Ru; H to 1 Ru (×2)", "H*": "H to 3 Ru", "PH*": "P to 3 Ru"}, "along_the_path": {"before": {"eV_against_the_top_on_the_structures_mesh": -0.03, "parting_P1–H3_Å": 1.43, "bonded": "P to 2 Ru"}, "top": {"eV_against_the_top_on_the_structures_mesh": 0.0, "parting_P1–H3_Å": 1.45, "bonded": "P to 3 Ru"}, "after": {"eV_against_the_top_on_the_structures_mesh": -0.86, "parting_P1–H3_Å": 3.22, "bonded": "P to 3 Ru; H to 3 Ru"}}, "at_the_top": {"bonds_to_the_slab_Å": {"P1–Ru(s)": [2.31, 2.31, 2.75]}, "own_bonds_Å": {"P1–H2": 1.43, "P1–H3": 1.45}, "bader_charge_e": -0.07, "bader_charges_e": {"P1": 0.78, "H2": -0.42, "H3": -0.44}, "work_function_eV": {"clean": 5.3, "with_it": 4.96}, "d_band_centre_of_the_bonded_atoms_when_clean_eV": -1.46, "largest_move_of_a_slab_atom_Å": 0.07, "wavenumbers_cm-1": "131i 229 267 356 410 525 1035 2139 2270", "structure_Å": "P1 0.00 0.00 1.86; H2 0.65 0.37 3.08; H3 -1.14 -0.66 2.45; Ru(s) -1.78 -1.03 0.02; Ru(s) 1.00 -1.03 0.05; Ru(s) -0.39 1.39 0.05"}}, "run_times": ["a search for a fragment's poses with the learned potential PET-MAD (67 atoms): 177 s on 16 vCPUs (AMD EPYC).", "a search for a step's saddles with the learned potential PET-MAD (67 atoms): 665 s on 16 vCPUs (AMD EPYC).", "rev-vdW-DF2 search for a saddle and its ends in our DFT code, with the learned potential PET-MAD choosing the steps (67 atoms): 497 s on 16 vCPUs (AMD EPYC).", "rev-vdW-DF2 relaxation of a slab in our DFT code (64 atoms): 29 s on 16 vCPUs (AMD EPYC).", "rev-vdW-DF2 single point on a slab in our DFT code, with a search for lower electronic states, 3 runs (64 to 67 atoms): 16 to 365 s each on 16 vCPUs (AMD EPYC).", "r²SCAN+rVV10 single point on a slab in our DFT code, with a search for lower electronic states, 2 runs (64 to 67 atoms): 130 to 156 s each on 16 vCPUs (AMD EPYC).", "optB88-vdW single point on a slab in our DFT code, with a search for lower electronic states, 2 runs (64 to 67 atoms): 32 to 59 s each on 16 vCPUs (AMD EPYC).", "RPBE single point on a slab in our DFT code, with a search for lower electronic states, 2 runs (64 to 67 atoms): 24 to 49 s each on 16 vCPUs (AMD EPYC).", "searches for saddles and their ends with a learned potential, and not DFT (67 atoms): 12 s on one shared H100.", "rev-vdW-DF2 force constants of an adsorbate by finite differences in our DFT code (67 atoms): 257 s on 16 vCPUs (AMD EPYC)."]}